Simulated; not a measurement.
{"formula": "WFeRuZn", "space_group": "F-43m", "property": "relaxed structure and formation energy", "method": {"name": "r²SCAN", "program": "dft", "known_error": "On magnetic metals in our tests, it missed measured formation enthalpies by 0.08 eV per atom and volumes by 2% on average. Its competing phases and elements may have used any of our builds. Put on one zero, their energies agreed within 0.13 meV per atom in nine of ten, but about one magnetic run in fifty ended in another state."}, "notes": ["A learned potential took the relaxation's first steps, and DFT finished it. No distortion of lower symmetry was looked for, except any that an order of spins or orbitals brings, so the crystal may be unstable against one.", "The values with spin–orbit coupling rest on a further run, with no atom moved and the spins started along c. All the others leave it out.", "The hull is built from a list of measured and predicted phases of these elements, in the same method. Most of those were relaxed by a learned potential and then loosely by DFT, which in a few left the potential's cell as it was.", "In our tests the cohesive energies of 22 transition metals missed by 0.4 eV per atom on average, and a compound carries its elements' errors in proportion.", "The states at the Fermi level are averaged over about 0.1 eV.", "Our list of phases has no other structure of this formula, so none was compared.", "r²SCAN puts the magnetic metals Cr, Fe and Co too low in energy beside many of their compounds, so one that has been made can seem unstable, most of all where that element is among its competing phases. In our tests, the formation energies of CoSb, Co₂P, Zr₂Co, HfCo₂, FeGe, FeSi and Cr₃Si lay about 0.1 to 0.2 eV per atom above measured ones, but those of Pt's alloys with Cr or Fe (CrPt₃, FePt, FePt₃ and Fe₃Pt) lay about as far below.", "r²SCAN can give a metal moments that are too large, or that the real one lacks, and can choose the wrong order."], "caution": "Some of these results are doubtful; see the notes after them.", "structure": {"cell": {"a": 6.007}, "sites": [["W", "4a", 0, 0, 0], ["Fe", "4c", 0.25, 0.25, 0.25], ["Ru", "4d", 0.75, 0.75, 0.75], ["Zn", "4b", 0.5, 0.5, 0.5]], "relaxed_in": "r²SCAN", "before_relaxation": {"source": "a calculated one from the Open Quantum Materials Database", "space_group": "F-43m", "cell": {"a": 5.992}, "sites": [["W", "4a", 0, 0, 0], ["Fe", "4c", 0.25, 0.25, 0.25], ["Ru", "4d", 0.75, 0.75, 0.75], ["Zn", "4b", 0.5, 0.5, 0.5]]}}, "values": {"formation_energy_eV_per_atom": 0.045, "energy_above_hull_meV_per_atom": 150, "cohesive_energy_eV_per_atom": 5.06, "band_gap_eV": 0.0, "states_at_fermi_level_per_eV_per_atom": 0.56, "unenhanced_sommerfeld_coefficient_mJ_per_K2_per_mol_of_atoms": 1.32, "density_g_per_cm3": 12.45, "volume_Å3_per_atom": 13.55, "magnetic_order": "antiferromagnetic", "kind_of_order_is_decided_in_this_method": true, "net_moment_μB_per_formula_unit": 0.0, "formation_energy_with_spin_orbit_eV_per_atom": 0.051, "band_gap_with_spin_orbit_eV": 0.0, "states_at_fermi_level_with_spin_orbit_per_eV_per_atom": 0.56, "dimensions_of_bonding": 3, "is_polar": false, "nearest_neighbours_Å": {"Fe–Zn": 2.6, "W–Fe": 2.6, "W–Ru": 2.6}, "neighbours": {"W": "4 Fe at 2.60 Å, 4 Ru at 2.60 Å and 6 Zn at 3.00 Å", "Fe": "4 W at 2.60 Å, 4 Zn at 2.60 Å and 6 Ru at 3.00 Å", "Ru": "4 W at 2.60 Å, 4 Zn at 2.60 Å and 6 Fe at 3.00 Å", "Zn": "4 Fe at 2.60 Å, 4 Ru at 2.60 Å and 6 W at 3.00 Å"}, "lowest_mixture_of_other_formulas": [{"formula": "WRu2Zn", "space_group": "Fm-3m", "share_of_atoms": 0.4, "formation_energy_eV_per_atom": -0.175, "structure_is_from": "the Materials Project"}, {"formula": "Fe", "share_of_atoms": 0.25}, {"formula": "RuZn3", "space_group": "I4/mmm", "share_of_atoms": 0.2, "formation_energy_eV_per_atom": -0.175, "structure_is_from": "the Materials Project"}, {"formula": "W", "share_of_atoms": 0.15}], "energy_above_that_mixture_meV_per_atom": 150}, "notes_on_the_results": {"notes": ["The formation energy is relative to bcc W, ferromagnetic bcc Fe, hcp Ru and hcp Zn.", "In its magnetic order, a distortion strains the crystal by up to 0.6%, which is averaged out in the structure that is given."]}, "run_times": {"relaxation_and_ground_state": ["The learned potential PET-OMat, first guess at the structure, which DFT may not use (4 atoms): 8 s on 4 vCPUs (AMD EPYC).", "r²SCAN single point, 8 runs: from 4 s (4 atoms, 1,024 k-points, light settings) to 61 s (8 atoms, 768 k-points, spin-polarised) on 4 vCPUs, summing to 2.5 min.", "r²SCAN relaxation, 5 runs (4 atoms): from 6 s (9×9×9 k-mesh, 4 steps) to 16 s (9×9×9 k-mesh, spin-polarised, 6 steps) on 4 vCPUs (AMD EPYC), summing to 54 s.", "r²SCAN relaxation (8 atoms, 288 k-points, spin-polarised, 5 steps): 28 s on 16 vCPUs (Intel Xeon).", "r²SCAN single point, 2 runs (4 atoms, spin-polarised, light settings): 15 s (9×9×9 k-mesh) and 20 s (1,024 k-points) on 4 vCPUs (Intel Xeon).", "r²SCAN single point with band energies (8 atoms, 768 k-points, bands at 207 k-points, spin-polarised): 21 s on 16 vCPUs (AMD EPYC).", "r²SCAN single point with density of states (8 atoms, 245 k-points, 1,960-point k-mesh for the density of states, spin-polarised): 17 s on 16 vCPUs (AMD EPYC).", "r²SCAN+SOC single point with density of states (8 atoms, 245 k-points, 1,960-point k-mesh for the density of states): 21 s on 16 vCPUs (AMD EPYC).", "Together these used 40 vCPU-minutes."]}}